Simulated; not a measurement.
{"formula": "BaMg(CO3)2", "space_group": "R-3c", "property": "point defect", "of": {"defect": "O vacancy"}, "method": {"name": "DD-RSH-CAM supercell at one k-point, with the atoms held where r²SCAN left them after a search in PBEsol, and corrected for its size", "program": "VASP 6.6.1, with our DFT code for the band gap and the permittivities, and pydefect 0.10.1 for the correction", "known_error": "Seven anion vacancies' levels were 0.2 eV from measured ones on average."}, "notes": ["Charges from +2 to −2 were calculated, in a supercell of 80 atoms whose images lie 10.0 Å apart. There, at one mean-value k-point, away from Γ, VASP relaxed ten defect structures with PBEsol, and then, with r²SCAN, the best at each charge that the defect held. A relaxation stops, often at its first step in the second functional, once it is predicted to gain under 4 meV more in the first or 8 meV in the second, and that gain is counted. One that runs out of steps may have up to 50 meV left. The size correction (after Kumagai and Oba) uses a static permittivity of 8.6 to 13.8 by axis.", "Only the nearest neighbours are listed, so longer bonds may be left out.", "The remaining notes are on the crystal's structure and ground state.", "The gap in r²SCAN is typically 20 to 30% too narrow, by our tests."], "caution": "Some of these results are doubtful; see the notes after them.", "structure": {"cell": {"a": 5.025, "c": 33.491}, "sites": [["Ba", "6a", 0, 0, 0.25], ["Mg", "6b", 0, 0, 0], ["C", "12c", 0, 0, 0.1306], ["O", "36f", 0.0418, 0.482, 0.2962]], "relaxed_in": "r²SCAN", "starting_structure": "a calculated one from the Materials Project"}, "values": {"host_band_gap_eV": 9.07, "stable_charges": [2, 0, -1, -2], "transition_levels": [{"charges": "+2/0", "above_valence_band_eV": 4.81, "below_conduction_band_eV": 4.26}, {"charges": "0/-1", "above_valence_band_eV": 7.43, "below_conduction_band_eV": 1.64}, {"charges": "-1/-2", "above_valence_band_eV": 8.36, "below_conduction_band_eV": 0.71}]}, "ground_state": {"method": "r²SCAN", "program": "our DFT code", "energy_above_hull_meV_per_atom": 1, "magnetic_order": "none"}, "notes_on_the_results": {"notes": ["VASP then ran DD-RSH-CAM on five of the defect's structures and on the perfect cell, with the atoms held. Those are the states that were stable in r²SCAN or might become so, and the hybrid hasn't tested any other charge. The valence-band top is the perfect cell's highest level, moved by r²SCAN's step from its k-point to the true top, and the gap of 9.1 eV is DD-RSH-CAM's by our DFT code. DD-RSH-CAM's share of exact exchange falls from 100% at short range to 37% at long range, which is the inverse of the crystal's electronic permittivity, and is half way between at 0.3 Å.", "As the Fermi level rises through the gap, the defect's charge goes from +2 to 0, then −1, then −2. (+2/0) lies 4.81 eV above the valence-band top and 4.26 eV below the conduction-band bottom. It takes more than one electron at once (negative U), and there the charge +1 lies 0.21 eV higher. (0/−1) lies 7.43 eV above the valence-band top and 1.64 eV below the conduction-band bottom. (−1/−2) lies 8.36 eV above the valence-band top and 0.71 eV below the conduction-band bottom.", "Counting from the valence-band top, the study from r²SCAN's energies, in HSE06's gap of 6.3 eV, has (+2/0) at 2.68 eV; (0/−1) at 5.29 eV; (−1/−2) at 6.20 eV. That puts (+2/0) 3.60 eV, (0/−1) 0.99 eV and (−1/−2) 0.08 eV below HSE06's conduction-band bottom.", "At a charge of +2, one C atom nearby moves 1.1 Å away from the site, and then has 3 O at 1.24 to 1.44 Å. At a charge of 0, its nearest C (at first 1.28 Å away) moves about 0.3 Å inwards. At a charge of −1, with one unpaired electron and 61% of the atoms' spin on one C, its nearest C (at first 1.28 Å away) moves about 0.25 Å inwards. At a charge of −2, its nearest C (at first 1.28 Å away) moves about 0.15 Å inwards.", "At a charge of +2, DD-RSH-CAM leaves a force of 1.6 eV/Å, net of any in the perfect cell, on an atom, so that state might gain up to some tenths of an eV by relaxing.", "In the study in r²SCAN, the last electron at a charge of −1 and −2 is bound hardly more deeply, if at all, than one that traps itself in the perfect crystal, which gains 1.67 eV with its self-interaction avoided. So it may belong or pass to the host, and those charges may not be stable. In our tests on nine oxides of Zn, Cd or main-group metals, DD-RSH-CAM's gap was always wider than the measured one, by 0.7 eV on average. So this gap may be too wide, and levels may lie nearer one edge or both than is given."]}, "run_times": {"this_property": ["Our DFT code, r²SCAN DFPT permittivity and Born charges with their ground state (20 atoms, 49 k-points, further k-points of its own for the field's response): 14 s on 16 vCPUs (AMD EPYC).", "Our DFT code, RPA@r²SCAN dielectric matrix at one q-point with its ground state (20 atoms, 4 k-points, 1,018 empty bands, 150 eV screening cutoff): 15 s on 16 vCPUs (AMD EPYC).", "Our DFT code, DD-RSH-CAM single point (20 atoms, 25 k-points): 30 s on 16 vCPUs (AMD EPYC).", "Our DFT code, r²SCAN single point (20 atoms, 49 k-points): 8 s on 4 vCPUs (AMD EPYC).", "Our DFT code, HSE06 single point (20 atoms, 25 k-points): 23 s on 16 vCPUs (AMD EPYC).", "Our DFT code, r²SCAN single point with band energies (20 atoms, 100 k-points, bands at 4 k-points): 11 s on 4 vCPUs (AMD EPYC).", "Our DFT code, r²SCAN DFPT Γ-point phonons, permittivity and Born charges with their ground state (20 atoms, 49 k-points, further k-points of its own for the field's response): 29 s on 16 vCPUs (AMD EPYC).", "pydefect, finite-size charge corrections, 16 runs: 2 to 4 s each on 4 vCPUs, summing to 40 s.", "Its runs, timed or not, include those on the perfect crystal, and the semilocal search for the defect's structures."]}}